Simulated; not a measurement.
{"formula": "KNaTcBr6", "space_group": "P-31c", "property": "electric field gradients and quadrupole couplings", "method": {"name": "r²SCAN+rVV10", "program": "dft", "known_error": "In our tests on 74 crystals, none a known magnet or with a U, 83 quadrupole couplings lay typically 10% from the measured ones, but small ones can be far off, and in four salts with nearly degenerate d orbitals Fe's Mössbauer splittings were mostly 1.6 to 3 times too large."}, "notes": ["The gradients are for atoms at rest. Vzz is the tensor's principal value of largest size. A coupling is the size of eQVzz/h, for the isotope's tabulated quadrupole moment Q (Stone, IAEA, INDC(NDS)-0833, 2021).", "The gradients are those of the magnetic state, whose order, uneven filling of the orbitals or slight distortion can give a site a gradient or an asymmetry that the structure's symmetry forbids. Where it makes a site's atoms differ, the largest is given. An NQR line leaves out the hyperfine field of that order, which would split it.", "The remaining notes are on the crystal's structure and ground state.", "Without a U, the gap in r²SCAN+rVV10 of a compound with moments on an open d shell can be several times too narrow.", "r²SCAN+rVV10 can choose the wrong magnetic order, or give one to a crystal that really has none."], "structure": {"cell": {"a": 7.188, "c": 13.011}, "sites": [["K", "2b", 0, 0, 0], ["Na", "2c", "1/3", "2/3", 0.25], ["Tc", "2d", "2/3", "1/3", 0.25], ["Br", "12i", 0.0411, 0.3901, 0.6367]], "relaxed_in": "r²SCAN+rVV10", "starting_structure": "a calculated one from the Alexandria database"}, "values": {"sites": {"K": {"Vzz_1e21_V_per_m2": -0.158, "asymmetry": 0.02, "isotope": "39K", "quadrupole_coupling_size_MHz": 0.231, "highest_NQR_line_MHz": 0.115}, "Na": {"Vzz_1e21_V_per_m2": 0.31, "asymmetry": 0.01, "isotope": "23Na", "quadrupole_coupling_size_MHz": 0.773, "highest_NQR_line_MHz": 0.387}, "Tc": {"Vzz_1e21_V_per_m2": -0.32, "asymmetry": 0.04, "isotope": "99Tc", "quadrupole_coupling_size_MHz": 1.01, "highest_NQR_line_MHz": 0.168}, "Br": {"Vzz_1e21_V_per_m2": 33.8, "asymmetry": 0.11, "Vzz_axis": "towards a neighbouring Tc", "isotope": "79Br", "quadrupole_coupling_size_MHz": 252, "highest_NQR_line_MHz": 126}}}, "ground_state": {"method": "r²SCAN+rVV10", "program": "dft", "energy_above_hull_meV_per_atom": 44, "magnetic_order": "antiferromagnetic"}, "notes_on_the_results": {"notes": ["Among the atoms of Br, Vzz lies along 6 different directions.", "By Löwdin's projections, Br's p orbital along the axis of Vzz holds 1.62 electrons, and the two across it 1.92 each on average. These counts move charge from anions to cations, so they compare only between sites with like neighbours, and to about 0.03 electron. In our tests such counts followed large changes of a gradient, but not always those of about 10%."]}, "run_times": {"this_property": ["r²SCAN+rVV10 single point with electric field gradients (36 atoms, 54 k-points, spin-polarised): 73 s on 16 vCPUs (Intel Xeon).", "r²SCAN+rVV10 single point (36 atoms, 54 k-points, spin-polarised): 91 s on 16 vCPUs (Intel Xeon).", "Together these used 44 vCPU-minutes."]}}